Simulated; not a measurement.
{"formula": "Fe4Al11", "space_group": "P-1", "property": "orbital make-up of the electronic states", "method": {"name": "r²SCAN, with Löwdin's projections of the states", "program": "our DFT code", "known_error": "In our tests on 61 crystals, our DFT code and VASP agreed within 0.05 eV on a centre and 1 point on a share nine times in ten, but another choice of orbitals often changes a share by 10 to 60% of itself, and typically moves a centre by 0.1 eV, or by 0.3 for an early metal's d and 0.7 for a metal's p."}, "notes": ["Our DFT code projects the states on free atoms' orbitals, made orthogonal by Löwdin's method, and our own script averages over energy, so counts and shares are approximate.", "A shell's centre is the mean energy of the middle 80% of its filled states, over all its element's atoms, and its marks are the means around their 10% and 90% points. Its count includes its share of the bonds, so a formally empty shell has one too.", "Energies are from the Fermi level, and states are counted down to −12 eV, or −17 for Al 3p. A shell may have gaps between its marks, so its centre is a mean and needn't be a level. Weight in a distant band can pull a mark far out, and the centre too.", "Densities of states are of both spins, and are converged to about 5%, except beside narrow peaks and in dips. Those at the Fermi level are averaged over about 0.1 eV, so beside a steep edge they take in its tail.", "The rest of the states lies in shells that aren't named, such as most elements' outer s, or in no orbital, as between the atoms. Most metals' empty p shells aren't projected on, so their neighbours' counts and shares take in part of that weight.", "The remaining notes are on the crystal's structure and ground state.", "r²SCAN puts the magnetic metals Cr, Fe and Co too low in energy beside many of their compounds, so one that has been made can seem unstable, most of all where that element is among its competing phases.", "r²SCAN can give a metal moments that are too large, or that the real one lacks, and can choose the wrong order."], "caution": "The crystal's structure or ground state is in some doubt; see the notes after the results.", "structure": {"cell": {"a": 4.967, "b": 4.97, "c": 8.656, "alpha": 75.23, "beta": 89.34, "gamma": 79.89}, "sites": [["Fe", "2i", 0.2934, 0.846, 0.6006], ["Fe", "2i", 0.3301, 0.6174, 0.1313], ["Al", "1a", 0, 0, 0], ["Al", "2i", 0.0458, 0.8253, 0.3228], ["Al", "2i", 0.1569, 0.5322, 0.87], ["Al", "2i", 0.1938, 0.2704, 0.3733], ["Al", "2i", 0.4359, 0.3279, 0.6284], ["Al", "2i", 0.4841, 0.1127, 0.1249]], "relaxed_in": "r²SCAN", "starting_structure": "a guess, made by putting other elements into another crystal's structure, and relaxing or resizing it with learned potentials"}, "values": {"filled_shells": {"Fe 3d": {"electrons_per_atom": 7.2, "centre_eV": -1.91, "lower_mark_eV": -3.7, "upper_mark_eV": -0.6}, "Al 3p": {"electrons_per_atom": 2.2, "centre_eV": -4.4, "lower_mark_eV": -8.7, "upper_mark_eV": -1.3}}, "states_at_the_fermi_level_per_eV_per_atom": 0.19, "mean_states_per_eV_per_atom_in_ranges_from_the_fermi_level": {"−1.5 to 0 eV": 0.61, "−0.3 to 0 eV": 0.3, "0 to 0.3 eV": 0.17, "0 to 1.5 eV": 0.4}, "shares_at_the_fermi_level_percent": {"Fe 3d": 54, "Al 3p": 35, "the rest": 11}, "states_at_the_fermi_level_per_eV_per_atom_of_its_element": {"Fe 3d": 0.38, "Al 3p": 0.092}}, "ground_state": {"method": "r²SCAN", "program": "our DFT code", "energy_above_hull_meV_per_atom": 24, "magnetic_order": "ferromagnetic", "kind_of_order_is_decided_in_this_method": false}, "notes_on_the_results": {"notes": ["Within 1.5 eV of the Fermi level the density of states, per eV and atom and averaged over about 0.1 eV, is highest (1.16) at the lower end of that range. Within 1.5 eV of the Fermi level it is lowest (0.17) at +0.20 eV.", "The remaining notes are on the crystal's structure and ground state.", "The magnetic order is undecided, since the lowest states are too close to rank with confidence."]}, "run_times": {"this_property": ["Our DFT code, r²SCAN single point with density of states (15 atoms, 280 k-points, 1,568-point k-mesh for the density of states, spin-polarised): 2.2 min on 16 vCPUs (AMD EPYC)."]}}